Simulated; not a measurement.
{"formula": "C12H12MnN10O2", "space_group": "P2_1/c", "property": "altermagnetism and spin splitting", "method": {"name": "r²SCAN+rVV10", "program": "dft", "known_error": "Its classing of a given order agreed with a second analysis for all 137 antiferromagnets in our tests, and r²SCAN overstated the largest splitting by 40% in the one metal that we set against photoemission (Yang et al., arXiv:2405.12575)."}, "notes": ["These values belong to the calculated collinear order, which may well not be the real one, and another order would have others.", "The splittings leave out spin–orbit coupling, and are between each band and the same band of the other spin at its k-point. A mean splitting is over a mesh of 251 k-points that is skewed to keep off the planes where symmetry allows no splitting. Bands are paired in order of energy, which understates a splitting where they cross.", "The remaining notes are on the crystal's structure and ground state.", "Without a U, the gap in r²SCAN+rVV10 of a compound with moments on an open d shell can be several times too narrow.", "r²SCAN+rVV10 can choose the wrong magnetic order, or give one to a crystal that really has none."], "caution": "Some of these results are doubtful; see the notes after them.", "structure": {"cell": {"a": 7.888, "b": 12.92, "c": 7.299, "beta": 99.93}, "sites": [["Mn", "2a", 0, 0, 0], ["C", "4e", 0.0704, 0.2245, 0.9512], ["C", "4e", 0.2168, 0.1773, 0.8858], ["C", "4e", 0.3377, 0.023, 0.8145], ["C", "4e", 0.3476, 0.2343, 0.8282], ["C", "4e", 0.4709, 0.0741, 0.7507], ["C", "4e", 0.477, 0.1816, 0.7601], ["O", "4e", 0.1489, 0.0112, 0.284], ["N", "4e", 0.0358, 0.1752, 0.4627], ["N", "4e", 0.0534, 0.6674, 0.4928], ["N", "4e", 0.113, 0.6716, 0.9731], ["N", "4e", 0.1665, 0.7346, 0.4457], ["N", "4e", 0.214, 0.0731, 0.882], ["H", "4e", 0.1097, 0.0681, 0.3585], ["H", "4e", 0.1469, 0.5527, 0.858], ["H", "4e", 0.3285, 0.5609, 0.3131], ["H", "4e", 0.3456, 0.1819, 0.3354], ["H", "4e", 0.419, 0.7234, 0.7864], ["H", "4e", 0.4297, 0.5303, 0.8003]], "relaxed_in": "r²SCAN+rVV10", "starting_structure": "a measured one from the Crystallography Open Database"}, "values": {"is_altermagnet": true, "largest_spin_moment_within_a_sphere_μB": 4.23, "wave_type": "d", "mean_splitting_in_the_top_1_eV_of_filled_states_eV": 0.0, "mean_splitting_in_the_bottom_1_eV_of_empty_states_eV": 0.013, "largest_splitting_in_those_filled_states_eV": 0.001, "is_clearly_below_other_sorts_of_order": false, "best_other_order_less_best_altermagnet_meV_per_magnetic_atom": 0.0}, "ground_state": {"method": "r²SCAN+rVV10", "program": "dft", "energy_above_hull_meV_per_atom": 231, "magnetic_order": "antiferromagnetic", "kind_of_order_is_decided_in_this_method": false}, "notes_on_the_results": {"notes": ["In the calculated order, spins are parallel out to 7.30 Å, and opposed in all of the Mn–Mn pairs at 7.42 Å and in none at 7.89 Å. The real crystal's pattern can be another.", "It is an altermagnet, of d-wave type. No translation or inversion takes one spin's atoms to the other's, but a twofold screw rotation does. So the two spins' bands are split, with a sign that changes across two surfaces through Γ. Of the orders that were searched, the best that isn't an altermagnet lies within 0.5 meV per Mn of it, which is too close to rank. That compares the best order of each sort on the structure and k-points of the search's rougher runs, and so leaves out what each gains by relaxing. An order that alternates from cell to cell is no altermagnet. For each of the 7 distinct ways to double the cell, the one that is most like this order was also run, with no atom moved from this order's own relaxed structure. The lowest of those, which alternates across the (100) planes, lies within 0.5 meV per Mn of it, which is too close to rank. The energy that is given for the best other order counts the lowest of the doubled cells too.", "The remaining notes are on the crystal's structure and ground state.", "The magnetic order is undecided, since the lowest states are too close to rank with confidence. The spins lie 7.3 Å or more apart and hardly couple, so they would be paramagnetic at all but the lowest temperatures."]}, "run_times": {"this_property": ["r²SCAN+rVV10 single point with band energies (74 atoms, 60 k-points, bands at 125 k-points, spin-polarised): 2.4 min on 16 vCPUs (Intel Xeon).", "r²SCAN+rVV10 single point, 8 runs (spin-polarised): from 37 s (74 atoms, 32 k-points) to 84 s (148 atoms, 16 k-points) on 16 vCPUs, summing to 7.6 min.", "Together these used 2.7 vCPU-hours."]}}